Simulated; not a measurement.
{"formula": "YSc2Zn6", "space_group": "P6/mmm", "property": "Bader charges", "method": {"name": "r²SCAN, with Bader's analysis of the density", "program": "our DFT code", "known_error": "In our tests on over 100 crystals, our DFT code's and VASP's mean charges of an element differed by 0.01 e in the median, and by about 0.3 e at most, in perchlorates, where our DFT code's match a calculation with all the electrons."}, "notes": ["A Bader charge is not an oxidation state: in a salt it's usually smaller, and in an alloy it also counts how the atoms share the space.", "Our own script averages the atoms' charges, and gives any maximum of the density on a bond between two like atoms of a non-metal or metalloid to those atoms.", "Electrons between the atoms, as in an electride, count as an atom's unless the density has a maximum there."], "structure": {"cell": {"a": 7.527, "c": 3.316}, "sites": [["Y", "1a", 0, 0, 0], ["Sc", "2c", "1/3", "2/3", 0], ["Zn", "6k", 0.3379, 0, 0.5]], "relaxed_in": "r²SCAN", "starting_structure": "a calculated one from the Alexandria database"}, "values": {"mean_charges_e": {"Y": 1.59, "Sc": 1.54, "Zn": -0.78}, "mean_basin_volumes_Å3": {"Y": 15.6, "Sc": 12.3, "Zn": 20.4}}, "ground_state": {"method": "r²SCAN", "program": "our DFT code", "energy_above_hull_meV_per_atom": 29, "magnetic_order": "none"}, "run_times": {"this_property": ["Our DFT code, r²SCAN single point with Bader charges (9 atoms, 735 k-points): 18 s on 4 vCPUs (AMD EPYC)."]}}